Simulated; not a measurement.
{"formula": "MgTi2O4", "space_group": "P1", "property": "refractive index and optical absorption", "method": {"name": "r²SCAN+U by independent particles, moved to HSE06's gap, without excitons, local fields, phonons or spin–orbit coupling", "program": "dft", "known_error": "We have no test on magnets, and in our tests on 54 other crystals with direct gaps over 1.2 eV, it missed the refractive index measured below the gap by 3% on average."}, "notes": ["HSE06 can hold up moments and open a false gap in a compound that is really a metal, as many with one d electron or a mixed valence are.", "The onsets share the error of HSE06's gap. In our tests on seven magnetic oxides of Ti or V, HSE06's gap was 0.9 to 2.2 eV wider than the measured one.", "Coordinates of k are in the reciprocal axes of the conventional cell.", "The remaining notes are on the crystal's structure and ground state.", "r²SCAN+U can choose the wrong magnetic order, or give one to a crystal that really has none.", "A U can give moments to a compound with one d electron that really has none, as it does the metal SrVO₃, and VO₂, whose ions really pair.", "With a U, an order of the d orbitals can distort a crystal far more than it really does."], "caution": "Some of these results are doubtful; see the notes after them.", "structure": {"cell": {"a": 6.029, "b": 6.053, "c": 14.862, "alpha": 89.86, "beta": 89.87, "gamma": 60.17}, "sites": [["Mg", "1a", 0, 0, 0], ["Mg", "1a", 0.0014, 0.9959, 0.754], ["Mg", "1a", 0.3348, 0.3259, 0.7114], ["Mg", "1a", 0.3392, 0.3273, 0.0853], ["Mg", "1a", 0.3438, 0.3231, 0.3349], ["Mg", "1a", 0.6748, 0.656, 0.4166], ["Ti", "1a", 0.0061, 0.4982, 0.8756], ["Ti", "1a", 0.0121, 0.9879, 0.3756], ["Ti", "1a", 0.171, 0.1587, 0.5437], ["Ti", "1a", 0.1707, 0.6582, 0.5425], ["Ti", "1a", 0.334, 0.8276, 0.2112], ["Ti", "1a", 0.4959, 0.4957, 0.875], ["Ti", "1a", 0.497, 0.0035, 0.8769], ["Ti", "1a", 0.6651, 0.6681, 0.0433], ["Ti", "1a", 0.671, 0.6558, 0.668], ["Ti", "1a", 0.6733, 0.155, 0.5423], ["Ti", "1a", 0.84, 0.3315, 0.2078], ["Ti", "1a", 0.8438, 0.8254, 0.21], ["O", "1a", 0.0129, 0.9755, 0.618], ["O", "1a", 0.02, 0.4804, 0.6237], ["O", "1a", 0.1637, 0.6757, 0.2922], ["O", "1a", 0.1682, 0.6398, 0.7966], ["O", "1a", 0.1742, 0.1394, 0.2876], ["O", "1a", 0.1872, 0.1657, 0.7991], ["O", "1a", 0.3139, 0.8395, 0.4588], ["O", "1a", 0.3324, 0.3383, 0.4687], ["O", "1a", 0.3331, 0.3315, 0.9538], ["O", "1a", 0.3572, 0.8091, 0.9548], ["O", "1a", 0.4852, 0.0115, 0.6234], ["O", "1a", 0.5062, 0.5147, 0.1326], ["O", "1a", 0.5066, 0.4671, 0.6204], ["O", "1a", 0.5176, 0.9657, 0.1258], ["O", "1a", 0.6448, 0.1888, 0.7981], ["O", "1a", 0.6643, 0.6689, 0.7972], ["O", "1a", 0.6794, 0.6671, 0.2838], ["O", "1a", 0.7071, 0.156, 0.2924], ["O", "1a", 0.8136, 0.8304, 0.9545], ["O", "1a", 0.8237, 0.3659, 0.9588], ["O", "1a", 0.8378, 0.8476, 0.4646], ["O", "1a", 0.86, 0.3023, 0.4643], ["O", "1a", 0.983, 0.4973, 0.1316], ["O", "1a", 0.9944, 0.9914, 0.1347]], "relaxed_in": "r²SCAN+U (U = 1.4 eV on Ti)", "starting_structure": "a calculated one from the Alexandria database"}, "values": {"refractive_index_at_long_wavelengths": 2.15, "electronic_permittivity": 4.62, "refractive_index_at_589_nm": 2.49, "refractive_index_at_589_nm_by_polarisation": {"at 15° from c": 2.43, "nearly perpendicular to the ac plane": 2.47, "at 15° from a": 2.56}, "birefringence_at_long_wavelengths": 0.052, "birefringence_at_589_nm": 0.131, "abbe_number": null, "onset_of_direct_absorption_at_1_per_μm_eV": 1.73, "onset_above_band_gap_eV": 0.28, "onset_of_direct_absorption_at_10_per_μm_eV": 2.36, "direct_absorption_at_589_nm_per_μm": 3.2, "efficiency_of_an_ideal_solar_cell_0.5_μm_thick_by_direct_absorption_percent": 22.2}, "ground_state": {"method": "r²SCAN+U", "program": "dft", "energy_above_hull_meV_per_atom": 13, "magnetic_order": "ferromagnetic", "kind_of_order_is_decided_in_this_method": false}, "notes_on_the_results": {"notes": ["Every transition is moved up by 0.86 eV, which makes the least direct gap 1.65 eV, as in HSE06. The band gap in HSE06 is 1.46 eV, and without phonons nothing is absorbed between the two.", "The transition across r²SCAN+U's least direct gap, at the zone-boundary point k = (0.5, 0.5, 0.5), is weak: its Kane energy 2|p|²/m is 0.01 eV, as a mean over polarisations. No transition at that point up to 3.0 eV higher has a mean Kane energy of 1 eV.", "Some polarisation reaches 1 per μm at 1.66 eV, and at 1.93 eV all of them do, a spread of 0.28 eV. The first polarisation lies at 41° from c and the last at 26° from b, 74° apart.", "Up to 9 eV, the mean ε₂, smoothed by 0.1 eV, has a peak of 3.6 at 2.7 eV.", "Light of 589 nm lies above the direct gap, so the index there is the real part of a complex one, which we haven't tested and which can change fast with the wavelength. The mean index rises by 0.1255 from 656 to 486 nm, for an Abbe number of 11.9, which doesn't count, since the crystal absorbs at or near those wavelengths.", "Sunlight (AM1.5G) offers 30.6 mA/cm² above the band gap of 1.46 eV, of which a film 500 nm thick on a mirror, with no reflection at its front, absorbs 21.0 by direct transitions. With only the radiative loss of a perfect absorber with that gap, a film's efficiency would be 22.2%. That is as uncertain as the absorption near the edge.", "The shift exceeds the gap that it corrects, so the strength of the absorption near the edge is uncertain. Where that absorption is strong, the index is uncertain too, even at long wavelengths. In a magnet one shift for all transitions is crude, and those within an ion's own shell, which colour many such crystals, are missing.", "The remaining notes are on the crystal's structure and ground state.", "The crystal's relaxation began in space group P3m1 with 42 atoms in the primitive cell, and didn't keep that symmetry.", "The crystal lies 13 meV per atom above another structure of this formula, one from the Materials Project in space group P4_1.", "The magnetic order is undecided, since the runs disagree on how the lowest states rank.", "The magnetic order is in doubt, since the runs that ranked the orders may have filled the orbitals differently."]}, "run_times": {"this_property": ["HSE06 single point with band energies (42 atoms, 24 k-points, bands at 5 k-points, spin-polarised): 3.5 min on 32 vCPUs (AMD EPYC).", "r²SCAN+U single point with independent-particle optics (42 atoms, 96 k-points, 24-point k-mesh for the optics, 349 bands, k·p interpolation between the k-points, spin-polarised): 6.0 min on 16 vCPUs (Intel Xeon).", "r²SCAN+U single point with independent-particle optics (42 atoms, 96 k-points, 1 k-point for the optics, 112 empty bands, spin-polarised): 18 min on 16 vCPUs (Intel Xeon).", "Together these used 8.4 vCPU-hours."]}}